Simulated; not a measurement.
{"formula": "Ti2NbPd8", "space_group": "C2/m", "property": "relaxed structure and formation energy", "method": {"name": "r²SCAN", "program": "dft", "known_error": "On alloys and other crystals with few anions or none in our tests, it missed measured formation enthalpies by 0.05 eV per atom and volumes by 1.5% on average. Its competing phases and elements may have used any of our builds. Put on one zero, their energies agreed within 0.13 meV per atom in nine of ten, but about one magnetic run in fifty ended in another state."}, "notes": ["A learned potential took the relaxation's first steps, and DFT finished it. No distortion of lower symmetry was looked for, except any that an order of spins or orbitals brings, so the crystal may be unstable against one.", "The hull is built from a list of measured and predicted phases of these elements, in the same method. Most of those were relaxed by a learned potential and then loosely by DFT, which in a few left the potential's cell as it was.", "In our tests the cohesive energies of 22 transition metals missed by 0.4 eV per atom on average, and a compound carries its elements' errors in proportion.", "The states at the Fermi level are averaged over about 0.1 eV.", "A label such as Pd1 counts that element's sites, in the structure's order.", "The formation energy is relative to ω-Ti (lower in r²SCAN than its usual form), bcc Nb and fcc Pd (ferromagnetic in r²SCAN, unlike the real metal; the moments lower that metal by about 10 meV per Pd atom).", "Our list of phases has no other structure of this formula, so none was compared."], "structure": {"cell": {"a": 13.976, "b": 3.961, "c": 6.392, "beta": 109.42}, "sites": [["Ti", "4i", 0.2828, 0, 0.3405], ["Nb", "2a", 0, 0, 0], ["Pd", "4i", 0.1054, 0, 0.453], ["Pd", "4i", 0.1787, 0, 0.9138], ["Pd", "4i", 0.3548, 0, 0.8033], ["Pd", "4i", 0.4601, 0, 0.2688]], "relaxed_in": "r²SCAN", "before_relaxation": {"source": "a calculated one from the Alexandria database", "space_group": "C2/m", "cell": {"a": 14.108, "b": 3.995, "c": 6.426, "beta": 109.16}, "sites": [["Ti", "4i", 0.2824, 0, 0.3406], ["Nb", "2a", 0, 0, 0], ["Pd", "4i", 0.105, 0, 0.4532], ["Pd", "4i", 0.1789, 0, 0.9135], ["Pd", "4i", 0.3548, 0, 0.8029], ["Pd", "4i", 0.4597, 0, 0.2688]]}}, "values": {"formation_energy_eV_per_atom": -0.538, "energy_above_hull_meV_per_atom": 60, "cohesive_energy_eV_per_atom": 4.96, "band_gap_eV": 0.0, "states_at_fermi_level_per_eV_per_atom": 0.47, "unenhanced_sommerfeld_coefficient_mJ_per_K2_per_mol_of_atoms": 1.11, "density_g_per_cm3": 10.35, "volume_Å3_per_atom": 15.17, "magnetic_order": "none", "dimensions_of_bonding": 3, "is_polar": false, "nearest_neighbours_Å": {"Ti–Pd": 2.6, "Nb–Pd": 2.73}, "neighbours": {"Ti": "10 Pd at 2.60 to 2.80 Å and 2 Ti at 3.19 Å", "Nb": "12 Pd at 2.73 to 2.82 Å [cuboctahedron]", "Pd1": "3 Ti (2 at 2.60 and 1 at 2.80 Å), 8 Pd at 2.74 to 3.20 Å and 1 Nb at 2.78 Å", "Pd2": "3 Ti (1 at 2.63 and 2 at 2.73 Å), 1 Nb at 2.73 Å and 8 Pd at 2.75 to 2.82 Å [cuboctahedron]", "Pd3": "3 Ti (2 at 2.70 and 1 at 2.79 Å), 7 Pd at 2.74 to 2.85 Å and 2 Nb at 2.82 Å [cuboctahedron]", "Pd4": "1 Ti at 2.67 Å, 9 Pd at 2.75 to 3.00 Å and 2 Nb at 2.80 Å [cuboctahedron]"}, "shortest_distances_of_other_pairs_Å": {"Ti–Nb": 3.83, "Nb–Nb": 3.96}, "lowest_mixture_of_other_formulas": [{"formula": "TiPd3", "space_group": "P6_3/mmc", "share_of_atoms": 0.727, "formation_energy_eV_per_atom": -0.658, "structure_is_from": "the Materials Project"}, {"formula": "NbPd2", "space_group": "Immm", "share_of_atoms": 0.273, "formation_energy_eV_per_atom": -0.436, "structure_is_from": "the Materials Project"}], "energy_above_that_mixture_meV_per_atom": 60}, "notes_on_the_results": {"notes": ["No lower state came from starting with parallel or opposed spins."]}, "run_times": {"relaxation_and_ground_state": ["The learned potential PET-MAD, first guess at the structure, which DFT may not use (11 atoms): 15 s on 4 vCPUs (AMD EPYC).", "r²SCAN single point, 4 runs (11 atoms): from 9 s (240 k-points, light settings) to 27 s (72 k-points, spin-polarised) on 4 vCPUs, summing to 77 s.", "r²SCAN single point, 9 runs: from 6 s (11 atoms, 200 k-points, spin-polarised, light settings) to 39 s (22 atoms, 120 k-points, spin-polarised, light settings) on 16 vCPUs, summing to 3.5 min.", "r²SCAN relaxation (11 atoms, 240 k-points, 5 steps): 15 s on 16 vCPUs (AMD EPYC).", "r²SCAN single point with band energies (11 atoms, 288 k-points, bands at 348 k-points): 26 s on 16 vCPUs (Intel Xeon).", "Together these used 74 vCPU-minutes."]}}